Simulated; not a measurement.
{"formula": "Ca2LaYSe4", "space_group": "P2/m", "property": "orbital make-up of the electronic states", "method": {"name": "r²SCAN+rVV10, with Löwdin's projections of the states", "program": "our DFT code", "known_error": "In our tests on 61 crystals, our DFT code and VASP agreed within 0.05 eV on a centre and 1 point on a share nine times in ten, but another choice of orbitals often changes a share by 10 to 60% of itself, and typically moves a centre by 0.1 eV, or by 0.3 for an early metal's d and 0.7 for a metal's p."}, "notes": ["Our DFT code projects the states on free atoms' orbitals, made orthogonal by Löwdin's method, and our own script averages over energy, so counts and shares are approximate.", "A shell's centre is the mean energy of the middle 80% of its filled states, over all its element's atoms, and its marks are the means around their 10% and 90% points. Its count includes its share of the bonds, so a formally empty shell has one too.", "Energies are from the Fermi level, and states are counted down to −12 eV, or −17 for La 5d, Y 4d and Se 4p. A shell may have gaps between its marks, so its centre is a mean and needn't be a level. Weight in a distant band can pull a mark far out, and the centre too.", "Densities of states are of both spins, and are converged to about 5%, except beside narrow peaks and in dips. Those at the Fermi level are averaged over about 0.1 eV, so beside a steep edge they take in its tail.", "The rest of the states lies in shells that aren't named, such as most elements' outer s, or in no orbital, as between the atoms. Most metals' empty p shells aren't projected on, so their neighbours' counts and shares take in part of that weight.", "The empty d shell of Ca is projected on for the shares, and not for the counts.", "The d shells of Ca, La and Y are wide enough to take in part of the neighbours' states, so their weight in the filled states and at the Fermi level can be too high.", "The f shell of La is empty in the free atom, so its count is mixed in from other states, and its weight in the filled states and at the Fermi level depends much on the projection.", "These states are calculated without spin–orbit coupling, which would split Se 4p."], "values": {"filled_shells": {"La 5d": {"electrons_per_atom": 2.2, "centre_eV": null, "lower_mark_eV": null, "upper_mark_eV": -0.2}, "La 4f": {"electrons_per_atom": 0.2, "centre_eV": -2.97, "lower_mark_eV": -4.9, "upper_mark_eV": -0.1}, "Y 4d": {"electrons_per_atom": 2.1, "centre_eV": null, "lower_mark_eV": null, "upper_mark_eV": -0.2}, "Se 4p": {"electrons_per_atom": 4.9, "centre_eV": -4.57, "lower_mark_eV": -5.7, "upper_mark_eV": -3.7}}, "states_at_the_fermi_level_per_eV_per_atom": 0.4, "mean_states_per_eV_per_atom_in_ranges_from_the_fermi_level": {"−1.5 to 0 eV": 0.17, "−0.3 to 0 eV": 0.37, "0 to 0.3 eV": 0.39, "0 to 1.5 eV": 0.81}, "shares_at_the_fermi_level_percent": {"Y 4d": 33, "La 5d": 31, "Ca 3d": 17, "Se 4p": 8, "La 4f": 5, "the rest": 6}, "states_at_the_fermi_level_per_eV_per_atom_of_its_element": {"Ca 3d": 0.27, "La 5d": 0.99, "La 4f": 0.17, "Y 4d": 1.04, "Se 4p": 0.064}}, "structure": {"cell": {"a": 7.2, "b": 4.146, "c": 7.287, "beta": 109.16}, "sites": [["Ca", "1a", 0, 0, 0], ["Ca", "1e", 0.5, 0.5, 0], ["La", "1f", 0, 0.5, 0.5], ["Y", "1g", 0.5, 0, 0.5], ["Se", "2m", 0.262, 0, 0.7579], ["Se", "2n", 0.2584, 0.5, 0.2491]], "relaxed_in": "r²SCAN+rVV10", "starting_structure": "a calculated one from the Alexandria database"}, "ground_state": {"method": "r²SCAN+rVV10", "program": "our DFT code", "energy_above_hull_meV_per_atom": 46, "magnetic_order": "none"}, "notes_on_the_results": {"notes": ["Part of La 5d lies far down, among the s bands, which pull its lower mark down to −10.8 eV, and can pull its centre too, which comes out at −3.74 eV, so neither is given as a value.", "Part of Y 4d lies far down, among the s bands, which pull its lower mark down to −10.5 eV, and can pull its centre too, which comes out at −3.67 eV, so neither is given as a value.", "Within 1.5 eV of the Fermi level the density of states, per eV and atom and averaged over about 0.1 eV, is highest (2.66) at the upper end of that range. Unaveraged, it is under 0.002, as in a gap or a very light band, from about −3.06 to −1.26 eV."]}, "run_times": {"this_property": ["Our DFT code, r²SCAN+rVV10 single point with density of states, 2 runs (8 atoms, 225 k-points, 1,600-point k-mesh for the density of states): 43 to 58 s each on 16 vCPUs.", "Of these, the runs added for the analysis of the shells (methods run: r²SCAN+rVV10) used 15 vCPU-minutes.", "Of these, the runs added for the analysis of the Fermi level (methods run: r²SCAN+rVV10) used 11 vCPU-minutes.", "A calculation may also rest on runs that weren't added for it."]}}